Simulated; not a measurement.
{"material": "amorphous Zr₆₃Si₃₁Hf₆ oxide", "nominal_atomic_percent": {"Hf": 2.0, "O": 66.67, "Si": 10.33, "Zr": 21.0}, "how_its_cells_were_made": "The learned potential PET-MAD-S 1.6 cooled 6 melts of about 100 atoms (starting temperature 3400 to 4100 K) at 74 to 90 K/ps, with its pressure corrected to DFT's, to 45% of their starting temperature, and then to 300 K in a few ps. VASP, in r²SCAN+rVV10 without spin, then relaxed each glass's atoms and volume at 0 K. Springs kept the hot anions from pairing. So fast a quench leaves more disorder than a real glass has, and the composition may really crystallise or unmix.", "cell": "Number 4 of 6. One cell's values scatter about the glass's.", "atoms_in_the_cell": {"Hf": 2, "O": 66, "Si": 10, "Zr": 21}, "structure": {"method": "A learned potential's quench, last relaxed in r²SCAN+rVV10 by our DFT code.", "cubic_cell_side_angstrom": 10.996, "positions_angstrom": {"Hf": [[4.3, 6.51, 3.11], [6.94, 9.01, 10.53]], "O": [[2.68, 10.84, 2.4], [2.6, 9.12, 10.8], [7.84, 7.34, 0.47], [0.75, 9.03, 1.48], [0.53, 0.54, 7.41], [8.5, 0.2, 7.63], [8.65, 10.87, 3.11], [1.63, 3.67, 9.86], [7.46, 8.8, 8.76], [1.08, 9.56, 5.76], [0.81, 5.43, 3.21], [5.63, 0.18, 3.39], [2.41, 7.54, 3.41], [4.22, 7.39, 7.32], [9.34, 7.14, 6.6], [9.67, 4.54, 4.57], [3.45, 1.33, 7.35], [3.91, 4.18, 0.21], [2.51, 5.98, 5.4], [9.68, 1.64, 9.81], [9.39, 8.59, 2.61], [6.44, 2.44, 9.71], [7.32, 8.6, 3.92], [0.27, 0.56, 3.22], [3.64, 4.72, 3.32], [6.59, 5.24, 9.84], [0.03, 10.16, 10.42], [8.56, 3.46, 0.15], [7.2, 1.78, 1.86], [1.11, 1.49, 0.93], [7.76, 4.07, 7.04], [1.08, 6.12, 7.69], [3.94, 2.72, 5.06], [0.52, 7.52, 10.3], [5.91, 6.11, 1.88], [2.12, 3.56, 6.74], [5.04, 7.31, 4.86], [3.06, 6.23, 9.43], [0.22, 7.21, 4.94], [1.87, 8.84, 8.08], [9.55, 1.3, 1.3], [10.76, 4.83, 0.29], [3.85, 9.89, 5.54], [2.26, 2.45, 3.03], [4.89, 2.6, 2.64], [3.58, 1.76, 10.13], [6.04, 1.9, 7.34], [6.19, 10.95, 10.33], [9.72, 5.65, 9.16], [7.38, 5.89, 4.22], [1.91, 1.13, 5.42], [5.19, 7.94, 10.33], [5.12, 5.18, 6.69], [8.47, 10.26, 0.2], [6.81, 10.27, 5.89], [9.41, 1.48, 5.21], [3.51, 6.89, 1.24], [6.89, 7.16, 6.65], [10.35, 3.32, 2.45], [4.07, 3.85, 8.64], [4.74, 8.68, 2.67], [7.1, 2.14, 4.28], [4.19, 10.12, 8.43], [9.23, 5.68, 2.17], [10.06, 9.11, 7.89], [9.45, 9.63, 5.23]], "Si": [[2.84, 2.26, 6.16], [0.98, 8.92, 10.85], [6.1, 1.65, 3.05], [3.64, 3.14, 3.51], [3.23, 3.33, 10.0], [1.47, 6.5, 4.27], [8.71, 9.43, 3.83], [1.65, 1.09, 2.39], [5.37, 6.77, 6.36], [10.31, 4.83, 3.1]], "Zr": [[2.62, 10.44, 6.93], [6.21, 3.94, 8.28], [8.42, 5.53, 5.84], [3.58, 8.25, 9.07], [10.69, 2.8, 0.28], [10.03, 10.3, 1.45], [0.09, 0.23, 5.34], [8.67, 5.42, 10.77], [4.96, 0.97, 8.96], [2.96, 5.29, 7.28], [2.89, 8.91, 1.92], [10.21, 0.01, 8.7], [9.0, 1.94, 3.24], [5.39, 9.53, 4.45], [8.2, 8.86, 6.96], [4.83, 5.93, 0.03], [0.73, 5.65, 9.69], [0.33, 7.88, 6.83], [7.78, 1.46, 10.89], [7.47, 1.15, 6.21], [7.71, 6.94, 2.58]]}}, "density": {"method": "The volume that VASP's r²SCAN+rVV10 gave after the learned potential's quench.", "known_error": "It was 4% from the measured density (root mean square) in 45 oxide glasses and dense films.", "g_per_cm3": 4.51}, "thermal_conductivity": {"method": "Calculated by the harmonic theory of Allen and Feldman, in r²SCAN+rVV10 without spin, by our plane-wave PAW DFT code. That relaxed the cell's atoms again at its volume, to 0.003 eV/Å, and found its force constants by perturbation theory, at 500 eV and Γ. They were interpolated to 4×4×4 wavevectors, with the long-ranged forces of the Born charges. A mode's diffusivity sums its couplings to the others by the heat flux, and we gave that sum's delta function a Gaussian's standard deviation of 1.2 meV, which is four spacings of the lower half of the modes. The modes have Bose–Einstein statistics, and the structure is frozen at every temperature. Anharmonicity, the long free paths of sound waves, any electrons' heat and a film's interfaces are left out.", "known_error": "It usually reads low, and it failed its check on films. For about 55 bulk oxide glasses at room temperature, it gave a median 0.8 of the measured value, and 0.65 to 1.1 for eight in ten. About a quarter of those were measured as diffusivities, which we multiplied by our own heat capacities. For 19 oxide and nitride films the median was 0.8 too, but that range was 0.5 to 1.6, and it predicted the changes between one laboratory's films no better than assuming none. In–Zn and In–Ga–Zn oxides read 0.45 to 0.75, and no oxide of Hf or Zr could be checked. Other temperatures are nearly unchecked, and the cold values can be much lower still, as Si₃N₄'s was at 100 K.", "at_300_k_w_per_m_k": 0.812, "along_x_y_and_z_at_300_k_w_per_m_k": [0.862, 0.792, 0.783], "by_temperature_w_per_m_k": {"100 K": 0.407, "150 K": 0.566, "200 K": 0.677, "250 K": 0.756, "300 K": 0.812, "400 K": 0.885, "500 K": 0.926, "600 K": 0.952}}, "dielectric_response": {"method": "Perturbation theory in r²SCAN+rVV10 by our DFT code, on a shifted 2×2×2 mesh, with the ions' part from the harmonic modes at Γ. One soft mode can dominate that part in a cell.", "known_error": "These weren't themselves checked against measurements. In 356 oxide cells both constants were a median 2% above those of a method in VASP, whose static constant erred by about 25% against measured oxides. That one was 1.6 to 1.8 times too high for five of nine films with much La or Zr, and only 0.4 to 0.6 of the four highest measured constants, those of Nb₂O₅, SrTa₂O₆, LaLuO₃ and a bismuth borate.", "electronic_dielectric_constant": 3.7, "static_dielectric_constant": 14.9, "mean_born_charges_e": {"Hf": 4.85, "O": -2.26, "Si": 3.58, "Zr": 4.94}}, "run_times": ["r²SCAN+rVV10 relaxation, perturbation theory with a field and Allen–Feldman sums in our DFT code (99 atoms): 552 s on 16 vCPUs (AMD EPYC)."]}